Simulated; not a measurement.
{"subject": "Diffusion of one Ru adatom on W(110) with Ni in a quarter of its top layer", "series": ["Adatoms on W(110) with Ni in a quarter of its top layer, in which the adatom changes", "Ru adatoms on W(110), with a solute in a quarter of its top layer, in which the solute changes"], "substrate": "The cell has Ni₄W₆₀ and one adatom, in 10.95 × 10.95 Å at 109°, and is 22.2 Å high. It was cut from the bcc crystal (a = 3.162 Å in r²SCAN+rVV10), with close-packed rows along x, and its lowest 32 atoms are held. The added element's arrangement is a chosen model, p(2×2), and wasn't compared with others, such as mixed, clustered or misfitted ones. The clean slab was relaxed in each semilocal method, also from one random shake, which found nothing lower by over 0.02 eV. No other reconstruction was tried, whatever the real face does.", "method": {"r²SCAN+rVV10": "Plane-wave PAW in the DFT code, with a cutoff of 510 eV (the middle of a smooth one), 3 × 3 k-points centred on Γ, Gaussian smearing of 0.15 eV extrapolated to zero, and a dipole correction. Spin is collinear, with a free moment. Each site and saddle is converged to 0.03 eV/Å on DFT's own forces, and each saddle's DFT curvature along its path is negative or nearly zero, unless a doubt says otherwise. Forces had an SCF tolerance of 1e-6 eV an atom, which is looser than the default. Each energy had the default, and the program's search for lower electronic states.", "PBEsol": "Converged in the same way at its own lattice constant (-0.2%), with a cutoff of 420 eV. r²SCAN+rVV10's points didn't give its barriers, so it had a search of its own, from those paths.", "RPBE": "Converged in the same way at its own lattice constant (+1.1%), with a cutoff of 420 eV. r²SCAN+rVV10's points didn't give its barriers, so it had a search of its own, from those paths.", "search": "The learned potential PET-OMat-S v1.0.0, corrected to this case's 31 r²SCAN+rVV10 points, proposed the structures. From 14 unlike places it found 2 sites and traced 4 paths between sites, and 5 exchanges with one surface atom, of which DFT followed the lowest if it came within about 0.6 eV of the hops. Every energy here is DFT's, but which sites a saddle joins, and the stability of each point in other directions, rest on that corrected potential.", "left_out": "The energies have no zero-point or thermal part, and no spin–orbit coupling. The cell is neutral, and the surface has no defects but those named."}, "known_errors": ["No measurement on a strained, capped, alloyed or partly covered metal was compared. Against 87 measured barriers on flat faces, mostly of metals, r²SCAN+rVV10's median error is 26% (0.08 eV), more often too high than too low, which misses our mark of 20%. Between cases that share an adatom or a substrate and differ by over 0.1 eV, it has the right order in 169 of 186 pairs, with a mean error of 47% of the mean difference. The measurements have errors too, and those of different laboratories sometimes differ severalfold. On the 67 that all three have, the median errors are 25% in r²SCAN+rVV10, 26% in PBEsol and 19% in RPBE.", "Against 26 measured adsorption energies of metal atoms, nearly all on metals, r²SCAN+rVV10's median error is 26% (0.53 eV; always guessing the measured median gives 15%), and it binds too strongly in 21. That misses our mark of 10%.", "A harder search from other starts, begun on another potential, was made for 24 random cases of this sort. It changed none of 31 barriers by over 0.03 eV, and 2 more had a value in only one of the searches. Rearranged structures are only met by chance, and it met one over 0.1 eV below the usual search's lowest in 1 of those cases. In one its lowest site was 1.6 eV (20%) higher.", "In 15 random cases on flat metals, two more layers with a finer k-mesh and more vacuum changed barriers by a mean of 0.01 eV (2% of their mean size) and at most 0.03 eV, and adsorption energies by a mean of 0.04 eV (1% or less of their mean size) and at most 0.14 eV. In 1 case the larger cell gave no barrier. In one more the two cells' lowest sites were unlike structures, 2.8 eV apart.", "In 11 random cases on flat metals, a wider cell changed barriers by a mean of 0.01 eV (3% of their mean size) and at most 0.07 eV, and adsorption energies by a mean of 0.04 eV (1% of their mean size) and at most 0.11 eV. In one more the two cells' lowest sites were unlike structures, 1.1 eV apart."], "meanings": "An adsorption energy is from the clean slab and the free atom, and is negative where the atom binds. A barrier for hopping is the highest saddle on the lowest route that was found from the adatom's lowest site to a copy of it, less that site's energy. A structure counts as rearranged, and not as a site, if an atom of the slab has left its place, or if the adatom lies over 2 Å below where it would touch the slab from above (by covalent radii). In an exchange the adatom takes a surface atom's place, and that atom becomes the adatom. Its barrier also counts from the lowest site.", "energies_eV": {"barrier for hopping, in the easiest direction": {"r²SCAN+rVV10": 0.924, "PBEsol": 0.951, "RPBE": 0.903}, "barrier for exchange with a surface atom": {"r²SCAN+rVV10": 1.316, "PBEsol": 1.202, "RPBE": 1.298}, "adsorption energy": {"r²SCAN+rVV10": -6.621, "PBEsol": -7.569, "RPBE": -6.149}}, "agreement_between_methods": ["The barrier for hopping spans 0.048 eV among these 3 methods, or 5% of their mean size.", "The adsorption energy spans 1.420 eV among these 3 methods, or 21% of their mean size.", "Of the easiest hop and exchange, the easiest hop is lower in r²SCAN+rVV10, PBEsol and RPBE.", "They agree on the sign of each energy that more than one of them gives."], "rates_per_second": {"about": "At 25, 100, 250 and 400 °C, for crossing one copy of that saddle from the site that its barrier counts from, by transition-state theory with no tunnelling or recrossing. Every method takes r²SCAN+rVV10's prefactors, which treat the adatom alone, on a held slab, as a quantum harmonic oscillator. The prefactors haven't been checked against measurements, and an error of 0.1 eV in a barrier changes a rate 49-fold at 25 °C and 5.6-fold at 400 °C.", "hopping, in the easiest direction": {"prefactor": "2.3e12, 2.3e12, 2.3e12, 2.3e12 (from vibrations of 2.3, 3.8 and 7.4 THz at the site, and 4.1 and 7.1 THz across the saddle)", "r²SCAN+rVV10": "5.6e-4, 7.6e-1, 2.9e3, 2.8e5", "PBEsol": "1.9e-4, 3.3e-1, 1.6e3, 1.7e5", "RPBE": "1.3e-3, 1.5e0, 4.6e3, 4.0e5", "fastest_over_slowest": "6.5, 4.4, 2.9, 2.3"}, "exchange with a surface atom": {"prefactor": "2.3e12, 2.3e12, 2.3e12, 2.3e12 (assumed to be that for hopping in the easiest direction, so these rates may be tenfold off or more)", "r²SCAN+rVV10": "1.3e-10, 3.9e-6, 4.8e-1, 3.2e2", "PBEsol": "1.1e-8, 1.3e-4, 6.1e0, 2.3e3", "RPBE": "2.7e-10, 6.8e-6, 7.2e-1, 4.4e2", "fastest_over_slowest": "85, 35, 13, 7.1"}}, "routes_in_r²SCAN+rVV10": {"barrier for hopping, in the easiest direction": "Routes of this height span the whole plane. On the corrected potential one of them has 2 moves, of 3.0 and 2.5 Å, and advances by (-5.5, 0.0) Å.", "barrier for exchange with a surface atom": "On the corrected potential the Ni atom that is pushed out ends 3.0 Å from where the adatom was."}, "sites_and_saddles_in_r²SCAN+rVV10": {"lowest site": {"place": "0.4 Å from a threefold site", "nearest_neighbours_A": "2 W at 2.39, 1 W at 2.58", "height_over_the_clean_slab's_outermost_atom_A": 1.8, "most_displaced_atom_of_the_slab": "W, by 0.09 Å", "adatom's_Bader_charge_e": -0.63, "adatom's_Hirshfeld_moment_muB": 0.0, "change_in_the_work_function_eV": -0.27, "atoms_around_the_adatom_A": "Ru 0.00 0.00 0.00; W -0.59 -1.52 -1.74; W 1.24 1.07 -1.74; W -1.56 1.10 -1.74; Ni 2.10 -1.49 -1.92; W 0.34 -0.24 -3.90; Ni -3.33 -1.59 -1.96; Ni 0.39 3.67 -1.96"}, "saddle of the hop": {"energy_over_the_lowest_site_eV": 0.924, "place": "0.2 Å from a short bridge", "nearest_neighbours_A": "1 W at 2.29, 1 W at 2.37", "height_over_the_clean_slab's_outermost_atom_A": 1.85, "most_displaced_atom_of_the_slab": "W, by 0.13 Å", "adatom's_Bader_charge_e": -0.51, "adatom's_Hirshfeld_moment_muB": 0.5, "cell's_moment_muB": 0.69, "change_in_the_work_function_eV": -0.25, "adatom's_rough_share_of_the_motion_along_the_path": 0.91, "atoms_around_the_adatom_A": "Ru 0.00 0.00 0.00; W 0.60 -1.32 -1.77; W -0.27 1.46 -1.85; Ni -2.11 -1.31 -1.94; W 2.45 1.27 -1.78; W -2.99 1.31 -1.82; Ni 3.36 -1.23 -1.99; W -1.16 0.05 -3.98"}, "saddle of the exchange": {"energy_over_the_lowest_site_eV": 1.316, "nearest_neighbours_A": "1 Ni at 2.25, 1 W at 2.47, 2 W at 2.49, 1 W at 2.82", "height_over_the_clean_slab's_outermost_atom_A": 0.74, "most_displaced_atom_of_the_slab": "Ni, by 1.63 Å, with its neighbours 1 Ru at 2.25, 1 W at 2.36, 2 W at 2.48 Å", "adatom's_Bader_charge_e": -0.64, "adatom's_Hirshfeld_moment_muB": 0.0, "change_in_the_work_function_eV": 0.23, "adatom's_rough_share_of_the_motion_along_the_path": 0.35, "atoms_around_the_adatom_A": "Ru 0.00 0.00 0.00; Ni 1.29 1.83 0.20; W -1.37 -1.93 -0.71; W 1.51 -1.84 -0.75; W -2.23 0.81 -0.75; W -0.32 -0.45 -2.76; W -0.30 3.47 -0.75; W 3.38 0.88 -0.75; W 2.39 -0.42 -2.83; W -1.19 2.12 -2.83; W 1.51 2.14 -2.81"}, "end of the exchange": {"nearest_neighbours_A": "1 Ni at 2.40, 1 W at 2.58, 2 W at 2.64, 1 W at 2.72, 2 W at 2.77, 3 W at 3.04", "height_over_the_clean_slab's_outermost_atom_A": -0.02, "most_displaced_atom_of_the_slab": "Ni, by 2.38 Å, with its neighbours 1 W at 2.38, 1 Ru at 2.40, 2 W at 2.67 Å", "place": "in the place of the atom that it pushed out", "adatom's_Bader_charge_e": -0.7, "adatom's_Hirshfeld_moment_muB": 0.0, "change_in_the_work_function_eV": -0.09, "atoms_around_the_adatom_A": "Ru 0.00 0.00 0.00; Ni 1.00 1.41 1.66; W -0.84 -1.19 -2.13; W -2.63 0.12 0.05; W 0.99 -2.44 0.05; W 1.02 1.44 -2.07; W 2.76 0.16 0.09; W -0.77 2.66 0.09; W -1.75 -2.48 0.01; W 1.90 -1.15 -2.08; W -1.71 1.41 -2.09; W 2.00 2.83 0.04"}, "other site 1": {"energy_over_the_lowest_site_eV": 0.005, "place": "a long bridge (the lattice's own site)", "nearest_neighbours_A": "1 Ni at 2.41, 1 W at 2.42, 2 W at 2.57", "height_over_the_clean_slab's_outermost_atom_A": 1.55, "most_displaced_atom_of_the_slab": "Ni, by 0.27 Å", "adatom's_Bader_charge_e": -0.55, "adatom's_Hirshfeld_moment_muB": 0.48, "cell's_moment_muB": 0.61, "atoms_around_the_adatom_A": "Ru 0.00 0.00 0.00; Ni -1.01 -1.43 -1.66; W 1.09 1.55 -1.51; W -1.68 1.25 -1.49; W 1.74 -1.17 -1.49; W 0.08 0.11 -3.65; W -3.61 -1.23 -1.55; W 0.05 -3.81 -1.55"}}, "in_the_other_searches": {"PBEsol": {"lowest site": {"place": "a long bridge (the lattice's own site)", "nearest_neighbours_A": "1 W at 2.41, 1 Ni at 2.42, 2 W at 2.55", "size_of_the_adatom's_moment_muB": 0.0}, "saddle of the easiest hop": {"place": "0.2 Å from a short bridge", "nearest_neighbours_A": "1 W at 2.29, 1 W at 2.36", "size_of_the_adatom's_moment_muB": 0.0}}, "RPBE": {"lowest site": {"place": "0.3 Å from a threefold site", "nearest_neighbours_A": "2 W at 2.42, 1 W at 2.61", "size_of_the_adatom's_moment_muB": 0.0}, "saddle of the easiest hop": {"place": "0.3 Å from a short bridge", "nearest_neighbours_A": "1 W at 2.31, 1 Ni at 2.39", "size_of_the_adatom's_moment_muB": 0.0}}}, "clean_surface": {"work_function_eV": {"r²SCAN+rVV10": 4.77, "PBEsol": 4.73, "RPBE": 4.49}, "top_layer's_d_band_centre_from_the_Fermi_level_eV": {"r²SCAN+rVV10": {"Ni": -1.64, "W": -0.04}}}, "free_atom": {"moment_muB": {"r²SCAN+rVV10": 4.0, "PBEsol": 4.0, "RPBE": 4.0}}, "run_times": ["r²SCAN+rVV10 relaxation of a bulk metal in the DFT code (1 atoms): 9 s on 8 vCPUs (AMD EPYC).", "r²SCAN+rVV10 relaxation of a clean slab (64 atoms): 686 s on 16 vCPUs (AMD EPYC).", "search for sites and paths on the learned potential PET-OMat-S v1.0.0 (65 atoms): 225 s on 8 vCPUs (AMD EPYC).", "r²SCAN+rVV10 single points that steer the search in the DFT code, 6 runs (65 atoms): 278 to 961 s each on 16 vCPUs (AMD EPYC, AMD EPYC 9755, Intel Xeon).", "search for sites and paths on the learned potential PET-OMat-S v1.0.0, corrected to the DFT points so far, 9 runs (65 atoms): 153 to 464 s each on 8 vCPUs (AMD EPYC).", "r²SCAN+rVV10 points that settle a minimum, and its search for lower states, in the DFT code, 3 runs (65 atoms): 500 to 1,756 s each on 16 vCPUs (AMD EPYC, Intel Xeon).", "r²SCAN+rVV10 points that settle a saddle, and its search for lower states, in the DFT code, 3 runs (65 atoms): 1,731 to 3,264 s each on 16 vCPUs (AMD EPYC 9755, Intel Xeon).", "r²SCAN+rVV10 single point of a clean slab, with the search for lower states, in the DFT code (64 atoms): 1,174 s on 16 vCPUs (Intel Xeon).", "r²SCAN+rVV10 states of a free atom in the DFT code (1 atoms): 43 s on 8 vCPUs (AMD EPYC).", "r²SCAN+rVV10 single points for the adatom's vibrations in the DFT code, 2 runs (65 atoms): 507 to 1,241 s each on 16 vCPUs (Intel Xeon).", "PBEsol relaxation of a bulk metal in the DFT code (1 atoms): 8 s on 8 vCPUs (AMD EPYC).", "PBEsol relaxation of a clean slab, 2 runs (64 atoms): 39 to 462 s each on 16 vCPUs (AMD EPYC, AMD EPYC 9755).", "PBEsol single point of a clean slab, with the search for lower states, in the DFT code (64 atoms): 323 s on 16 vCPUs (Intel Xeon 6975P-C).", "PBEsol states of a free atom in the DFT code (1 atoms): 14 s on 8 vCPUs (AMD EPYC).", "PBEsol points that settle a minimum, and its search for lower states, in the DFT code, 3 runs (65 atoms): 277 to 325 s each on 16 vCPUs (AMD EPYC).", "PBEsol points that settle a saddle, and its search for lower states, in the DFT code, 3 runs (65 atoms): 398 to 755 s each on 16 vCPUs (AMD EPYC, Intel Xeon).", "PBEsol single points that steer the search in the DFT code, 2 runs (65 atoms): 115 to 142 s each on 16 vCPUs (AMD EPYC, Intel Xeon).", "RPBE relaxation of a bulk metal in the DFT code (1 atoms): 7 s on 8 vCPUs (AMD EPYC).", "RPBE relaxation of a clean slab, 2 runs (64 atoms): 30 to 217 s each on 16 vCPUs (AMD EPYC 9R45, Intel Xeon).", "RPBE single point of a clean slab, with the search for lower states, in the DFT code (64 atoms): 786 s on 16 vCPUs (Intel Xeon).", "RPBE states of a free atom in the DFT code (1 atoms): 16 s on 8 vCPUs (AMD EPYC).", "RPBE points that settle a minimum, and its search for lower states, in the DFT code, 3 runs (65 atoms): 333 to 569 s each on 16 vCPUs (AMD EPYC, Intel Xeon 6975P-C).", "RPBE points that settle a saddle, and its search for lower states, in the DFT code, 3 runs (65 atoms): 424 to 587 s each on 16 vCPUs (AMD EPYC, AMD EPYC 9R45).", "RPBE single points that steer the search in the DFT code, 2 runs (65 atoms): 76 to 170 s each on 16 vCPUs (AMD EPYC, Intel Xeon 6975P-C)."]}